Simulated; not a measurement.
{"formula": "MgSiP2", "space_group": "I-42d", "property": "point defect", "of": {"defect": "Si on Mg's site"}, "method": {"name": "DD-RSH-CAM supercell at one k-point, with the atoms held where r²SCAN left them after a search in PBEsol, and corrected for its size", "program": "VASP 6.6.1, with our DFT code for the band gap and the permittivities, and pydefect 0.10.1 for the correction", "known_error": "This sort of defect wasn't checked systematically, but donors' levels deeper than 0.1 eV were 0.4 eV from measured ones on average, and anion vacancies' 0.2 eV."}, "notes": ["Charges from +2 to 0 were calculated, in a supercell of 48 atoms whose images lie 10.4 Å apart. There, at one mean-value k-point, away from Γ, VASP relaxed nine defect structures with PBEsol, and then, with r²SCAN, the best at each charge that the defect held. A relaxation stops, often at its first step in the second functional, once it is predicted to gain under 4 meV more in the first or 8 meV in the second, and that gain is counted. One that runs out of steps may have up to 50 meV left. The size correction (after Kumagai and Oba) uses a static permittivity of 10.0 to 10.4 by axis.", "Only the nearest neighbours are listed, so longer bonds may be left out.", "The remaining notes are on the crystal's structure and ground state.", "The gap in r²SCAN is typically 20 to 30% too narrow, by our tests."], "caution": "Some of these results are doubtful; see the notes after them.", "structure": {"cell": {"a": 5.722, "c": 10.192}, "sites": [["Mg", "4a", 0, 0, 0], ["Si", "4b", 0, 0, 0.5], ["P", "8d", 0.2927, 0.25, 0.125]], "relaxed_in": "r²SCAN", "starting_structure": "a calculated one from the Open Quantum Materials Database"}, "values": {"host_band_gap_eV": 2.18, "stable_charges": [2, 1, 0], "further_charges_may_be_stable": true, "transition_levels": [{"charges": "+2/+1", "above_valence_band_eV": 1.41, "below_conduction_band_eV": 0.77}, {"charges": "+1/0", "above_valence_band_eV": 1.73, "below_conduction_band_eV": 0.45}]}, "ground_state": {"method": "r²SCAN", "program": "our DFT code", "energy_above_hull_meV_per_atom": 0, "magnetic_order": "none"}, "notes_on_the_results": {"notes": ["VASP then ran DD-RSH-CAM on three of the defect's structures and on the perfect cell, with the atoms held. Those are the states that were stable in r²SCAN or might become so, and the hybrid hasn't tested any other charge. The valence-band top is the perfect cell's highest level, moved by r²SCAN's step from its k-point to the true top, and the gap of 2.2 eV is DD-RSH-CAM's by our DFT code. DD-RSH-CAM's share of exact exchange falls from 100% at short range to 13% at long range, which is the inverse of the crystal's electronic permittivity, and is half way between at 0.4 Å.", "As the Fermi level rises through the gap, the defect's charge goes from +2 to +1, then 0. (+2/+1) lies 1.41 eV above the valence-band top and 0.77 eV below the conduction-band bottom. (+1/0) lies 1.73 eV above the valence-band top and 0.45 eV below the conduction-band bottom. No negative state was found to be stable in the gap.", "Counting from the valence-band top, the study from r²SCAN's energies, in HSE06's gap of 2.0 eV, has (+2/+1) at 1.27 eV; (+1/0) at 1.64 eV. That puts (+2/+1) 0.73 eV and (+1/0) 0.36 eV below HSE06's conduction-band bottom.", "At a charge of +2, it has 4 P at 2.35 Å, where Mg had 4 P at 2.54 Å. At a charge of +1, with one unpaired electron and 62% of the atoms' spin on one Si and two P, it has 4 P at 2.37 Å, where Mg had 4 P at 2.54 Å. At a charge of 0, it has 4 P at 2.38 to 2.44 Å, where Mg had 4 P at 2.54 Å, and lies 0.3 Å off the site.", "No run was made at a negative charge, since the search stops where PBEsol shows no level of the defect's own for more electrons, so such a state isn't ruled out."]}, "run_times": {"this_property": ["Our DFT code, r²SCAN DFPT permittivity and Born charges with their ground state (8 atoms, 5×5×5 k-mesh, 5×5×5 k-mesh for the density and further k-points of its own for the field's response): 10 s on 16 vCPUs (AMD EPYC).", "Our DFT code, RPA@r²SCAN dielectric matrix at one q-point with its ground state (8 atoms, 4 k-points, 696 empty bands, 150 eV screening cutoff): 8 s on 16 vCPUs (AMD EPYC).", "Our DFT code, DD-RSH-CAM single point (8 atoms, 75 k-points): 20 s on 16 vCPUs (AMD EPYC).", "Our DFT code, DD-RSH-CAM's screened stand-in single point with band energies (8 atoms, 75 k-points, bands at 4 k-points): 37 s on 16 vCPUs (AMD EPYC).", "Our DFT code, r²SCAN single point (8 atoms, 75 k-points): 5 s on 4 vCPUs (AMD EPYC).", "Our DFT code, HSE06 single point with band energies (8 atoms, 75 k-points, bands at 4 k-points): 31 s on 16 vCPUs (AMD EPYC).", "Our DFT code, r²SCAN single point with band energies (8 atoms, 5×5×5 k-mesh, bands at 4 k-points): 7 s on 4 vCPUs (AMD EPYC).", "Our DFT code, r²SCAN DFPT Γ-point phonons, permittivity and Born charges with their ground state (8 atoms, 5×5×5 k-mesh, 5×5×5 k-mesh for the density and further k-points of its own for the field's response): 1.8 min on 4 vCPUs (Intel Xeon).", "pydefect, finite-size charge corrections, 8 runs: 2 s each on 4 vCPUs, summing to 16 s.", "Its runs, timed or not, include those on the perfect crystal, and the semilocal search for the defect's structures."]}}